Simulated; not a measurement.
{"formula": "Li6B4O9", "space_group": "P2_1/c", "property": "elastic stiffness", "method": {"name": "r²SCAN, from the stresses under strains of about 1% with the atoms relaxed, at 0 K", "program": "dft", "known_error": "In our tests of r²SCAN on semiconductors and insulators without moments, the bulk modulus was typically 6% from the measured one (167 crystals), and the shear modulus 4%, mostly too high (57)."}, "notes": ["The constants are the independent ones, in Voigt's notation, with x along a and y in the plane of a and b.", "The first three moduli are a polycrystal's, as Hill's means of Reuss's and Voigt's bounds, and they give the sound speeds and the Debye temperature. The hydrostatic bulk modulus is a single crystal's, in the limit of zero pressure. The minimum conductivity is Cahill's estimate of what vibrations alone would carry in the same solid fully disordered, at high temperature, and isn't the crystal's.", "An elastically stable crystal can still have unstable vibrations.", "The remaining notes are on the crystal's structure and ground state.", "The gap in r²SCAN is typically 20 to 30% too narrow, by our tests."], "caution": "Some of these results are doubtful; see the notes after them.", "structure": {"cell": {"a": 3.301, "b": 23.332, "c": 9.555, "beta": 107.09}, "sites": [["Li", "4e", 0.1284, 0.2065, 0.3026], ["Li", "4e", 0.129, 0.5575, 0.4592], ["Li", "4e", 0.248, 0.0417, 0.4895], ["Li", "4e", 0.305, 0.7038, 0.6487], ["Li", "4e", 0.3526, 0.143, 0.0226], ["Li", "4e", 0.3644, 0.6199, 0.1815], ["B", "4e", 0.3756, 0.1479, 0.5645], ["B", "4e", 0.369, 0.586, 0.7028], ["B", "4e", 0.4218, 0.2429, 0.083], ["B", "4e", 0.496, 0.0234, 0.2376], ["O", "4e", 0.2166, 0.1405, 0.4208], ["O", "4e", 0.244, 0.6242, 0.5942], ["O", "4e", 0.2673, 0.2316, 0.9387], ["O", "4e", 0.3151, 0.5281, 0.6627], ["O", "4e", 0.3378, 0.5263, 0.1171], ["O", "4e", 0.446, 0.0979, 0.6505], ["O", "4e", 0.4632, 0.0692, 0.1456], ["O", "4e", 0.4826, 0.1995, 0.6383], ["O", "4e", 0.4684, 0.7015, 0.3125]], "relaxed_in": "r²SCAN", "starting_structure": "a measured one from the Crystallography Open Database"}, "values": {"bulk_modulus_GPa": 58.9, "shear_modulus_GPa": 27.0, "young_modulus_GPa": 70.2, "poisson_ratio": 0.3, "elastically_stable": true, "elastic_constants_GPa": {"C11": 76.0, "C12": 25.1, "C13": 48.9, "C22": 144, "C23": 36.7, "C33": 182, "C44": 55.2, "C55": 9.6, "C66": 14.4, "C15": 7.9, "C25": 13.4, "C35": 13.2, "C46": -0.5}, "density_g_per_cm3": 2.16, "hydrostatic_bulk_modulus_GPa": 48.6, "bulk_modulus_bounds_GPa": [48.6, 69.3], "shear_modulus_bounds_GPa": [18.6, 35.3], "universal_anisotropy_index": 4.9, "bulk_over_shear_modulus": 2.19, "young_moduli_along_x_y_z_GPa": [59.9, 122, 142], "linear_compressibilities_along_x_y_z_per_TPa": [11.6, 6.26, 2.7], "longitudinal_sound_speed_km_per_s": 6.63, "transverse_sound_speed_km_per_s": 3.53, "mean_sound_speed_km_per_s": 3.95, "debye_temperature_K": 560, "minimum_lattice_thermal_conductivity_W_per_m_K": 1.7}, "ground_state": {"method": "r²SCAN", "program": "dft", "energy_above_hull_meV_per_atom": 8, "magnetic_order": "none"}, "notes_on_the_results": {"notes": ["The crystal is so anisotropic that its polycrystal's moduli are only a rough guide."]}, "run_times": {"this_property": ["r²SCAN relaxation in a fixed cell for the elastic constants, 9 runs (76 atoms, 28 k-points): from 23 s (5 steps) to 1.8 min (7 steps) on 16 vCPUs, summing to 9.3 min."]}}